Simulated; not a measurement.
{"formula": "BaSrGa2Ge2", "space_group": "P6_3/mmc", "property": "Bader charges", "method": {"name": "r²SCAN, with Bader's analysis of the density", "program": "our DFT code", "known_error": "In our tests on over 100 crystals, our DFT code's and VASP's mean charges of an element differed by 0.01 e in the median, and by about 0.3 e at most, in perchlorates, where our DFT code's match a calculation with all the electrons."}, "notes": ["A Bader charge is not an oxidation state: in a salt it's usually smaller, and in an alloy it also counts how the atoms share the space.", "Our own script averages the atoms' charges, and gives any maximum of the density on a bond between two like atoms of a non-metal or metalloid to those atoms.", "Electrons between the atoms, as in an electride, count as an atom's unless the density has a maximum there."], "structure": {"cell": {"a": 4.294, "c": 19.78}, "sites": [["Ba", "2a", 0, 0, 0], ["Sr", "2b", 0, 0, 0.25], ["Ga", "4f", "1/3", "2/3", 0.1455], ["Ge", "4f", "1/3", "2/3", 0.6191]], "relaxed_in": "r²SCAN", "starting_structure": "a calculated one from the Open Quantum Materials Database"}, "values": {"mean_charges_e": {"Ba": 1.2, "Sr": 1.35, "Ga": -0.33, "Ge": -0.95}, "mean_basin_volumes_Å3": {"Ba": 29.0, "Sr": 20.1, "Ga": 24.4, "Ge": 30.0}}, "ground_state": {"method": "r²SCAN", "program": "our DFT code", "energy_above_hull_meV_per_atom": 3, "magnetic_order": "none"}, "repeats": [{"of": "Bader's analysis", "report": ["The program critic2 divided VASP's r²SCAN density of our DFT code's structure among the atoms by Bader's method.", "Bader charges, in e, as each element's mean: Ba +1.20, Sr +1.34, Ga −0.34 and Ge −0.93."]}], "run_times": {"this_property": ["Our DFT code, r²SCAN single point with Bader charges (12 atoms, 432 k-points): 51 s on 4 vCPUs (Intel Xeon)."]}}